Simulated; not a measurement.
{"material": "amorphous SiO₂/largely crystalline HfO₂ with an oxide layer of 75% Ca and 25% Sc", "family": "dipole layers between amorphous silica and largely crystalline hafnia", "design": {"dopant": "Ca", "codopant": "Sc", "share": 25}, "added_cations_1e14_per_cm2": {"Ca": 5.44, "Sc": 1.81}, "method": "Learned potentials made this structure. NEP89 quenched the two films, and PET-MAD relaxed them, and then, with every mass set to 25 u, melted the middle of the stack at 5000 K, held it at 3200 K for 4.5 ps, cooled it to 1400 K in 9 ps and then to 100 K, and relaxed it. r²SCAN at 500 eV (PAW, Γ point, dipole correction) then relaxed it for up to 12 steps, towards 0.12 eV/Å. Atoms tagged 0 stayed where the potentials put them, and those tagged 2 moved as one body. The undoped stacks' and crystalline oxides' values were calculated beforehand in the DFT code, with the same PAW files. A threshold shift is the vacuum step of a blank, which is the same stack with a layer of HfO₂, less this stack's.", "check_against_measurements": "This method missed its check: for six elements, differences between mean shifts were 0.32 V off, where 0.25 was allowed and predicting no change gives 0.44. That supports a large change's direction, and not its size. The other quantities are unchecked. No measured shift was compared for Ca. Measured with Sc alone, in other stacks: −0.05 V for a whole film of its oxide, with fixed charge taken out (Adachi et al., ECS Transactions 11(4), 157, 2007).", "limits": "There is no silicon channel, gate metal or fixed charge, and the layer was put at the interface by hand. The potentials have no explicit long-range electrostatics. PET-MAD's energies favour large dipoles more than r²SCAN's do, so it probably exaggerates differences between layers. The slab's free faces can set its gap. The melt's height is fixed by an assumed volume for each oxide, which the added thickness mostly repeats.", "note": "This is one small glass. Its step scatters from glass to glass by 0.6 to 1.2 V, depending on the layer, so only the mean of many is a prediction. A state's shares are as the DFT code divides it among the atoms, and another division would give other shares.", "zero_of_the_shifts": "The blank only adds HfO₂ to HfO₂, which should shift nothing, yet its vacuum step lies 0.26 ± 0.05 V from that of the stack with no layer, for an unknown cause. So the zero of these shifts is unsure by about that much, and those from the blank were mostly more negative than the measured ones.", "threshold_shift_of_all_cells_V": {"mean": -0.64, "standard_error": 0.078, "cells": 128, "mean_from_the_stack_with_no_layer": -0.376}, "r2SCAN": {"vacuum_step_hafnia_less_silica_eV": -1.336, "slab_gap_eV": 3.809, "highest_filled_state_shares": {"O": 0.94, "Si": 0.04, "Hf": 0.0, "Ca": 0.01, "Sc": 0.0}, "lowest_empty_state_shares": {"O": 0.39, "Si": 0.0, "Hf": 0.6, "Ca": 0.01, "Sc": 0.0}, "threshold_shift_V": -0.223, "largest_force_left_eV_per_angstrom": 0.101, "dopants": {"Ca": {"effective_coordination_number": 5.08, "oxygen_bond_angstrom": 2.341, "share_of_its_oxygens_on_Si": 0.52, "share_of_its_oxygens_on_Hf": 0.62}, "Sc": {"effective_coordination_number": 4.39, "oxygen_bond_angstrom": 2.029, "share_of_its_oxygens_on_Si": 0.88, "share_of_its_oxygens_on_Hf": 0.25}}, "Si_O_Si_bridges": 40, "oxygens_on_one_Si": 16, "O_O_bonds": 0}, "structure_from_the_learned_potentials": {"cell_angstrom": [10.5, 10.5, 29.0], "elements": "O O Si O O O O Si Si O O Si O O O Si O O Si Si Si O O Si O O O Si O O Si Si O O O O O Si Si O O O Si Si O O Si O O Si O O O O O O O O O Si O Si Si O O O O Si Si O O Si O Hf O Hf O Hf Hf O O Hf Hf O O O O Hf O O O O O O O Hf O Hf O Hf O Hf O O Hf O O Hf O O O Hf O Hf O O O O O Hf O O O Hf O O O O Hf Hf O Hf Hf Hf O O O Hf O O O O O Hf O O Ca Sc O Ca O O O Ca Ca O O Ca Ca O Sc", "tags": "01110100010100111001001000001100110001001010111011101010000110101111011111221112112122221122211211111212211122222222111112111212122112122221122211111111111111111", "positions_angstrom": [[2.293, 9.936, 7.351], [7.146, 10.266, 10.59], [5.739, 5.114, 12.52], [2.695, 5.477, 10.934], [10.026, 10.475, 7.556], [7.802, 8.684, 12.54], [7.614, 9.796, 6.248], [3.198, 8.731, 6.757], [0.568, 2.601, 8.824], [2.296, 0.433, 11.24], [9.346, 1.275, 5.46], [3.246, 0.561, 14.293], [1.461, 1.271, 8.832], [9.196, 4.045, 5.591], [1.663, 0.967, 14.607], [6.771, 5.958, 9.862], [9.167, 7.44, 14.143], [6.15, 9.936, 8.403], [1.002, 10.329, 8.251], [10.452, 3.538, 12.99], [3.392, 6.002, 7.633], [3.493, 7.612, 7.91], [5.5, 3.61, 13.213], [0.441, 7.893, 5.957], [5.853, 1.203, 6.442], [0.282, 7.858, 7.598], [1.754, 5.787, 7.7], [6.083, 5.442, 6.899], [7.351, 7.422, 10.393], [4.724, 0.639, 10.521], [0.398, 6.431, 8.409], [9.341, 2.633, 6.38], [8.071, 4.952, 9.9], [3.547, 2.939, 10.788], [2.081, 8.043, 5.685], [0.166, 2.857, 7.282], [4.703, 9.292, 6.275], [2.973, 4.2, 9.921], [6.062, 10.117, 6.787], [10.09, 9.16, 5.375], [0.829, 6.414, 12.637], [6.029, 2.026, 8.902], [1.611, 6.657, 11.243], [9.2, 10.286, 6.151], [0.807, 9.475, 9.613], [1.508, 3.772, 9.393], [8.175, 8.722, 14.145], [9.614, 5.577, 7.813], [6.819, 8.42, 15.024], [3.59, 1.385, 11.367], [9.685, 2.665, 9.676], [6.267, 6.156, 8.342], [9.501, 2.251, 13.345], [4.55, 5.86, 6.432], [0.125, 2.511, 16.41], [10.116, 6.56, 5.445], [7.469, 5.895, 6.125], [5.995, 3.833, 6.903], [8.076, 2.392, 7.36], [6.051, 0.53, 9.632], [4.586, 5.96, 13.2], [9.087, 5.544, 6.236], [8.68, 3.57, 10.567], [3.85, 4.76, 8.603], [5.309, 8.589, 11.669], [0.279, 9.697, 12.252], [5.658, 5.332, 10.868], [1.407, 9.585, 11.118], [6.465, 2.39, 7.385], [7.557, 2.728, 11.298], [0.441, 6.562, 10.024], [6.791, 8.799, 11.251], [7.039, 7.019, 18.576], [8.171, 5.44, 19.299], [4.752, 0.598, 21.615], [8.244, 1.86, 23.194], [9.637, 4.271, 11.745], [2.038, 1.976, 16.486], [1.179, 0.356, 19.291], [6.49, 3.011, 23.623], [6.569, 4.301, 19.988], [0.334, 6.522, 14.738], [9.99, 4.446, 22.092], [0.613, 7.92, 16.217], [4.751, 5.848, 21.61], [9.997, 0.569, 23.568], [1.24, 0.603, 21.611], [4.746, 7.107, 23.191], [3.907, 1.176, 15.666], [3.861, 1.364, 12.994], [9.999, 8.261, 23.621], [8.247, 8.576, 21.808], [4.748, 8.575, 21.803], [6.574, 9.635, 19.994], [2.47, 2.2, 18.554], [4.744, 1.86, 23.194], [5.519, 1.766, 18.947], [4.792, 3.575, 19.337], [2.274, 6.094, 15.12], [4.867, 10.448, 19.342], [4.918, 9.437, 17.64], [1.241, 1.86, 23.193], [8.901, 10.078, 14.552], [1.241, 3.327, 21.801], [1.243, 7.111, 23.188], [2.987, 10.02, 19.918], [9.554, 7.055, 19.134], [0.534, 6.725, 17.789], [6.5, 0.57, 23.566], [4.744, 3.322, 21.799], [2.993, 5.818, 23.553], [9.996, 9.698, 22.094], [8.239, 5.853, 21.611], [2.992, 4.441, 22.089], [8.241, 3.326, 21.803], [1.235, 5.851, 21.608], [7.875, 9.314, 17.554], [3.04, 4.281, 20.028], [2.496, 7.087, 17.925], [9.214, 3.812, 16.142], [1.374, 4.824, 17.847], [2.994, 8.258, 23.619], [0.011, 1.966, 19.414], [3.302, 5.593, 16.783], [10.005, 9.742, 19.84], [6.494, 5.818, 23.567], [3.052, 3.668, 15.826], [6.494, 8.26, 23.625], [6.25, 8.117, 16.966], [6.499, 9.693, 22.097], [8.252, 0.602, 21.612], [1.209, 3.63, 19.407], [8.315, 8.71, 19.279], [6.492, 4.445, 22.094], [8.304, 3.977, 17.962], [9.991, 3.012, 23.621], [2.994, 0.569, 23.561], [8.245, 7.108, 23.195], [2.993, 3.01, 23.619], [4.732, 6.965, 16.29], [9.888, 4.465, 20.0], [1.246, 8.578, 21.797], [9.99, 5.819, 23.563], [2.997, 9.694, 22.094], [7.322, 5.32, 12.873], [10.133, 4.547, 14.278], [5.31, 2.986, 15.706], [10.38, 0.47, 13.692], [9.824, 5.746, 16.444], [8.305, 2.168, 19.659], [7.554, 3.173, 15.267], [2.223, 8.152, 11.26], [3.343, 9.474, 14.338], [3.018, 4.401, 13.562], [4.837, 8.026, 13.694], [1.571, 0.084, 17.396], [4.818, 4.396, 17.61], [2.776, 8.869, 16.497], [9.018, 6.596, 11.944], [1.44, 3.202, 12.704], [7.538, 3.272, 13.221]]}, "structure_after_r2SCAN": {"cell_angstrom": [10.5, 10.5, 29.0], "elements": "O O Si O O O O Si Si O O Si O O O Si O O Si Si Si O O Si O O O Si O O Si Si O O O O O Si Si O O O Si Si O O Si O O Si O O O O O O O O O Si O Si Si O O O O Si Si O O Si O Hf O Hf O Hf Hf O O Hf Hf O O O O Hf O O O O O O O Hf O Hf O Hf O Hf O O Hf O O Hf O O O Hf O Hf O O O O O Hf O O O Hf O O O O Hf Hf O Hf Hf Hf O O O Hf O O O O O Hf O O Ca Sc O Ca O O O Ca Ca O O Ca Ca O Sc", "tags": "01110100010100111001001000001100110001001010111011101010000110101111011111221112112122221122211211111212211122222222111112111212122112122221122211111111111111111", "positions_angstrom": [[2.293, 9.936, 7.351], [7.206, 10.293, 10.56], [5.863, 5.141, 12.516], [2.765, 5.491, 10.895], [10.026, 10.475, 7.556], [7.991, 8.723, 12.468], [7.614, 9.796, 6.248], [3.198, 8.731, 6.757], [0.568, 2.601, 8.824], [2.328, 0.47, 11.236], [9.346, 1.275, 5.46], [3.406, 0.613, 14.233], [1.461, 1.271, 8.832], [9.196, 4.045, 5.591], [1.842, 1.054, 14.565], [6.83, 5.977, 9.848], [9.364, 7.534, 14.116], [6.15, 9.936, 8.403], [1.002, 10.329, 8.251], [10.59, 3.625, 12.938], [3.392, 6.002, 7.633], [3.493, 7.612, 7.91], [5.673, 3.65, 13.251], [0.441, 7.893, 5.957], [5.853, 1.203, 6.442], [0.282, 7.858, 7.598], [1.754, 5.787, 7.7], [6.083, 5.442, 6.899], [7.423, 7.439, 10.362], [4.743, 0.591, 10.495], [0.398, 6.431, 8.409], [9.341, 2.633, 6.38], [8.12, 4.96, 9.868], [3.616, 2.94, 10.727], [2.081, 8.043, 5.685], [0.166, 2.857, 7.282], [4.703, 9.292, 6.275], [2.984, 4.194, 9.905], [6.062, 10.117, 6.787], [10.09, 9.16, 5.375], [0.95, 6.485, 12.588], [6.029, 2.026, 8.902], [1.712, 6.69, 11.19], [9.2, 10.286, 6.151], [0.824, 9.488, 9.62], [1.512, 3.768, 9.404], [8.376, 8.814, 14.067], [9.614, 5.577, 7.813], [7.034, 8.535, 14.962], [3.644, 1.401, 11.322], [9.695, 2.656, 9.678], [6.267, 6.156, 8.342], [9.668, 2.329, 13.324], [4.55, 5.86, 6.432], [0.386, 2.658, 16.372], [10.116, 6.56, 5.445], [7.469, 5.895, 6.125], [5.995, 3.833, 6.903], [8.076, 2.392, 7.36], [6.081, 0.529, 9.623], [4.695, 5.973, 13.184], [9.087, 5.544, 6.236], [8.725, 3.599, 10.561], [3.85, 4.76, 8.603], [5.446, 8.602, 11.732], [0.408, 9.654, 12.276], [5.745, 5.337, 10.87], [1.49, 9.588, 11.098], [6.465, 2.39, 7.385], [7.625, 2.767, 11.331], [0.493, 6.577, 10.018], [6.903, 8.819, 11.237], [7.39, 7.229, 18.516], [8.566, 5.673, 19.229], [5.159, 0.87, 21.536], [8.651, 2.132, 23.115], [9.709, 4.316, 11.714], [2.285, 2.087, 16.433], [1.546, 0.591, 19.253], [6.897, 3.283, 23.544], [6.958, 4.554, 19.92], [0.571, 6.646, 14.669], [10.397, 4.717, 22.013], [0.934, 8.059, 16.108], [5.158, 6.119, 21.531], [10.404, 0.841, 23.49], [1.647, 0.875, 21.532], [5.153, 7.379, 23.113], [4.106, 1.209, 15.597], [3.968, 1.436, 12.931], [10.406, 8.532, 23.542], [8.654, 8.848, 21.729], [5.156, 8.846, 21.724], [6.979, 9.923, 19.914], [2.759, 2.359, 18.472], [5.152, 2.132, 23.116], [5.826, 2.002, 18.801], [5.198, 3.827, 19.269], [2.494, 6.118, 15.057], [5.242, 10.68, 19.275], [5.248, 9.605, 17.62], [1.648, 2.132, 23.114], [9.055, 10.199, 14.461], [1.648, 3.599, 21.723], [1.65, 7.382, 23.109], [3.372, 10.263, 19.86], [9.916, 7.304, 19.018], [0.869, 6.888, 17.69], [6.907, 0.841, 23.487], [5.15, 3.593, 21.721], [3.4, 6.09, 23.475], [10.404, 9.969, 22.016], [8.646, 6.125, 21.532], [3.399, 4.712, 22.01], [8.648, 3.598, 21.725], [1.642, 6.123, 21.529], [8.179, 9.503, 17.442], [3.434, 4.476, 19.942], [2.825, 7.237, 17.844], [9.474, 3.947, 16.1], [1.733, 4.985, 17.76], [3.401, 8.53, 23.541], [0.364, 2.2, 19.41], [3.594, 5.731, 16.688], [10.36, 9.989, 19.766], [6.901, 6.09, 23.488], [3.359, 3.735, 15.804], [6.901, 8.531, 23.546], [6.549, 8.277, 16.921], [6.906, 9.965, 22.018], [8.659, 0.874, 21.534], [1.587, 3.839, 19.345], [8.682, 8.954, 19.162], [6.899, 4.716, 22.015], [8.654, 4.159, 17.943], [10.398, 3.283, 23.542], [3.401, 0.84, 23.483], [8.652, 7.379, 23.117], [3.4, 3.281, 23.54], [4.996, 7.164, 16.206], [10.306, 4.752, 19.915], [1.653, 8.849, 21.719], [10.397, 6.091, 23.485], [3.404, 9.965, 22.016], [7.436, 5.4, 12.864], [10.3, 4.652, 14.213], [5.57, 3.0, 15.753], [10.569, 0.544, 13.632], [10.137, 5.872, 16.397], [8.691, 2.386, 19.599], [7.786, 3.303, 15.281], [2.345, 8.176, 11.162], [3.51, 9.532, 14.264], [3.213, 4.356, 13.557], [5.002, 8.013, 13.758], [1.846, 0.219, 17.366], [5.152, 4.593, 17.524], [3.101, 9.047, 16.489], [9.13, 6.648, 11.927], [1.572, 3.289, 12.624], [7.715, 3.358, 13.239]]}, "run_times": ["melt and quench of 2 cells with the learned potential PET-MAD, 64 runs (161 atoms): 2,062 to 7,058 s each on 4 vCPUs (AMD EPYC, Intel Xeon).", "r²SCAN relaxation, 128 runs (161 atoms): 92 to 856 s each on 16 vCPUs (AMD EPYC, Intel Xeon).", "HSE06 single point, 4 runs (161 atoms): 427 to 442 s each on 16 vCPUs (AMD EPYC)."]}